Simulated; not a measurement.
{"formula": "TiZn2Ge", "space_group": "P4/mmm", "property": "relaxed structure and formation energy", "method": {"name": "r²SCAN", "program": "dft", "known_error": "On alloys and other crystals with few anions or none in our tests, it missed measured formation enthalpies by 0.05 eV per atom and volumes by 1.5% on average. Its competing phases and elements may have used any of our builds. Put on one zero, their energies agreed within 0.13 meV per atom in nine of ten, but about one magnetic run in fifty ended in another state."}, "notes": ["A learned potential took the relaxation's first steps, and DFT finished it. No distortion of lower symmetry was looked for, except any that an order of spins or orbitals brings, so the crystal may be unstable against one.", "The hull is built from a list of measured and predicted phases of these elements, in the same method. Most of those were relaxed by a learned potential and then loosely by DFT, which in a few left the potential's cell as it was.", "In our tests the cohesive energies of 22 transition metals missed by 0.4 eV per atom on average, and a compound carries its elements' errors in proportion.", "The states at the Fermi level are averaged over about 0.1 eV.", "The formation energy is relative to ω-Ti (lower in r²SCAN than its usual form), hcp Zn and diamond Ge.", "Our list of phases has no other structure of this formula, so none was compared."], "values": {"formation_energy_eV_per_atom": -0.306, "energy_above_hull_meV_per_atom": 25, "cohesive_energy_eV_per_atom": 3.18, "band_gap_eV": 0.0, "states_at_fermi_level_per_eV_per_atom": 0.28, "unenhanced_sommerfeld_coefficient_mJ_per_K2_per_mol_of_atoms": 0.65, "density_g_per_cm3": 7.1, "volume_Å3_per_atom": 14.69, "magnetic_order": "none", "dimensions_of_bonding": 3, "is_polar": false, "nearest_neighbours_Å": {"Ti–Ge": 2.7, "Zn–Zn": 2.7}, "neighbours": {"Ti": "4 Ge at 2.70 Å and 8 Zn at 2.78 Å [cuboctahedron]", "Zn": "4 Zn at 2.70 Å, 4 Ti at 2.78 Å and 4 Ge at 2.78 Å [cuboctahedron]", "Ge": "4 Ti at 2.70 Å and 8 Zn at 2.78 Å [cuboctahedron]"}, "shortest_distances_of_other_pairs_Å": {"Ti–Ti": 3.82, "Ge–Ge": 3.82}, "lowest_mixture_of_other_formulas": [{"formula": "Zn", "share_of_atoms": 0.5}, {"formula": "Ti5Ge4", "space_group": "Pnma", "share_of_atoms": 0.45, "formation_energy_eV_per_atom": -0.737, "structure_is_from": "the Materials Project"}, {"formula": "Ge", "share_of_atoms": 0.05}], "energy_above_that_mixture_meV_per_atom": 25}, "structure": {"cell": {"a": 3.818, "c": 4.03}, "sites": [["Ti", "1a", 0, 0, 0], ["Zn", "2e", 0, 0.5, 0.5], ["Ge", "1c", 0.5, 0.5, 0]], "relaxed_in": "r²SCAN", "before_relaxation": {"source": "a calculated one from the Alexandria database", "space_group": "P4/mmm", "cell": {"a": 3.846, "c": 4.082}, "sites": [["Ti", "1a", 0, 0, 0], ["Zn", "2e", 0, 0.5, 0.5], ["Ge", "1c", 0.5, 0.5, 0]]}}, "notes_on_the_results": {"notes": ["The relaxed crystal is itself among the listed phases, one from Alexandria.", "No lower state came from starting with parallel or opposed spins."]}, "run_times": {"relaxation_and_ground_state": ["The learned potential PET-MAD, first guess at the structure, which DFT may not use (4 atoms): 14 s on 4 vCPUs (AMD EPYC).", "r²SCAN single point, 11 runs: from 3 s (4 atoms, 768 k-points, light settings) to 12 s (8 atoms, 384 k-points, spin-polarised, light settings) on 4 vCPUs, summing to 85 s.", "r²SCAN relaxation, 2 runs (4 atoms): 10 s (588 k-points, 4 steps) and 24 s (3,564 k-points, 5 steps) on 4 vCPUs (Intel Xeon).", "r²SCAN single point with band energies (4 atoms, 700 k-points, bands at 333 k-points): 8 s on 4 vCPUs (Intel Xeon 6975P-C).", "Together these used 9.4 vCPU-minutes."]}}